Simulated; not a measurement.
{"formula": "Sc2RhPd5", "space_group": "Pbam", "property": "plasma frequency and Fermi velocity", "method": {"name": "r²SCAN", "program": "The DFT code and BoltzTraP2 26.3.1", "known_error": "In our tests on 28 metals, its plasma frequencies missed the measured ones by 13% in the median and were mostly too high, most of all in the magnets Fe and FeSn, at 1.7 and 2.6 times the measured."}, "notes": ["BoltzTraP2 interpolated the bands from 1000 irreducible k-points. The sums over the Fermi surface are at 300 K, without spin–orbit coupling. The plasma frequency is Drude's, unscreened. All electrons are taken to have one mean free path λ, which isn't calculated. Correlations that make electrons heavier are left out."], "structure": {"cell": {"a": 5.61, "b": 11.235, "c": 3.945}, "sites": [["Sc", "4g", 0.2432, 0.1217, 0], ["Rh", "2b", 0, 0, 0.5], ["Pd", "2d", 0, 0.5, 0.5], ["Pd", "4g", 0.249, 0.8752, 0], ["Pd", "4h", 0.0002, 0.2504, 0.5]], "relaxed_in": "r²SCAN", "starting_structure": "a calculated one from the Alexandria database"}, "values": {"plasma_frequency_eV": 3.85, "rms_fermi_velocity_1e5_m_per_s": 3.36, "resistivity_times_mean_free_path_1e-16_ohm_m2": 12.3, "lowest_plasma_frequency_eV": 3.51, "highest_plasma_frequency_eV": 4.31, "resistivity_times_mean_free_path_along_best_axis_1e-16_ohm_m2": 9.74, "resistivity_times_mean_free_path_along_worst_axis_1e-16_ohm_m2": 15.3}, "ground_state": {"method": "r²SCAN", "program": "dft", "energy_above_hull_meV_per_atom": 37, "magnetic_order": "none"}, "notes_on_the_results": {"notes": ["The plasma frequency is 4.31 eV along a, 3.68 along c and 3.51 along b, with a root mean square of 3.85. On their own k-mesh, these sums have 0.78 states per eV and atom at the Fermi level.", "The resistivity times λ is 9.74 × 10⁻¹⁶ Ω m² along a, 13.3 along c and 15.3 along b, with a harmonic mean of 12.3."]}, "run_times": {"this_property": ["r²SCAN single point with band energies, 8 runs (16 atoms, 180 k-points): from 30 s (bands at 64 k-points) to 91 s (bands at 320 k-points) on 16 vCPUs (Intel Xeon), summing to 7.1 min.", "BoltzTraP2, band interpolation and Boltzmann transport, 4 runs (16 atoms, 10 bands): from 3 s (64 irreducible k-points) to 8 s (1,000 irreducible k-points) on 4 vCPUs (AMD EPYC), summing to 18 s.", "Together these used 1.9 vCPU-hours."]}}